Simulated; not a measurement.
{"formula": "CaFe2Si4O12", "space_group": "C2", "property": "band gap and magnetic moments under pressure", "method": {"name": "r²SCAN+U (U = 2.5 eV on Fe), from cells of slightly less and more volume with the shape and atoms relaxed, at 0 K", "program": "dft", "known_error": "In our tests of r²SCAN on nine mostly stiff crystals without moments, the gap's dE/d ln V was on average 1.0 eV from the measured one and its dE/dP 7 meV per GPa, though a soft crystal's error per GPa can be many times that, and those tests say nothing of a magnet's slopes."}, "notes": ["The remaining notes are on the crystal's structure and ground state.", "In our tests on oxides, the gap in r²SCAN with a U missed measured ones by 0.5 eV on average, and was about as often too wide as too narrow.", "r²SCAN+U can choose the wrong magnetic order, or give one to a crystal that really has none."], "caution": "Some of these results are doubtful; see the notes after them.", "values": {"gap_slope_with_pressure_meV_per_GPa": null, "gap_slope_with_log_volume_eV": null, "least_direct_gap_slope_with_log_volume_eV": null, "log_moment_slope_with_log_volume": 0.06, "hydrostatic_bulk_modulus_GPa": 118}, "structure": {"cell": {"a": 9.658, "b": 8.837, "c": 5.289, "beta": 107.18}, "sites": [["Ca", "2a", 0, -0.001, 0], ["Fe", "2a", 0, 0.5827, 0], ["Fe", "2b", 0, 0.7873, 0.5], ["Si", "4c", 0.2086, 0.2862, 0.0128], ["Si", "4c", 0.2093, 0.1079, 0.5212], ["O", "4c", 0.1142, 0.7794, 0.8913], ["O", "4c", 0.1155, 0.6247, 0.3808], ["O", "4c", 0.1357, 0.9442, 0.4399], ["O", "4c", 0.1453, 0.1783, 0.7508], ["O", "4c", 0.149, 0.4541, 0.9584], ["O", "4c", 0.1499, 0.2014, 0.2384]], "relaxed_in": "r²SCAN+U (U = 2.5 eV on Fe)", "starting_structure": "a calculated one from the Materials Project"}, "ground_state": {"method": "r²SCAN+U", "program": "dft", "energy_above_hull_meV_per_atom": 21, "band_gap_eV": 2.99, "magnetic_order": "antiferromagnetic"}, "notes_on_the_results": {"notes": ["With 2% less and more volume (steps of 0.02 in ln V), and the shape and atoms relaxed, in the same magnetic order, the pressure changes by +2.45 and −2.27 GPa, which is a bulk modulus of 118 GPa. Each 1% of volume changes a by 0.38%, b by 0.38% and c by 0.31%, and the angles too.", "The r²SCAN+U gap changes by +1 meV when squeezed and by −10 meV when stretched. Those make no single slope. The squeezed side alone gives a dE/d ln V of −0.06 eV and the stretched side −0.49, and neither counts as a result.", "The least direct gap changes by +2 meV when squeezed and by −12 meV when stretched. Those make no single slope. The squeezed side alone gives a dE/d ln V of −0.12 eV and the stretched side −0.61, and neither counts as a result.", "The integral of the spin density's size, which is 0.51 μB per atom, changes by −0.12% when squeezed and by +0.13% when stretched, so d ln m/d ln V is 0.06."]}, "run_times": {"this_property": ["r²SCAN+U relaxation in a fixed cell, 7 runs (38 atoms, 90 k-points, spin-polarised): from 55 s (2 steps) to 1.8 min (5 steps) on 16 vCPUs (AMD EPYC), summing to 10 min.", "r²SCAN+U single point with band energies, 3 runs (38 atoms, 90 k-points, bands at 58 k-points, spin-polarised): 75 to 96 s each on 16 vCPUs (AMD EPYC), summing to 4.3 min.", "Together these used 3.9 vCPU-hours."]}}